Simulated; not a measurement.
{"formula": "TiO2", "space_group": "P4_2/mnm", "property": "a dopant's or impurity's charge states, levels and formation energy", "of": {"defect": "Mo on Ti's site"}, "series": ["Guests on Ti's site in TiO2 (P4_2/mnm)", "Mo on Ti's site in different crystals"], "results": {"r²SCAN": {"method": {"name": "r²SCAN supercell at one k-point, searched from several starting structures in PBEsol, corrected for its size, and set against HSE06's band edges, with the energies of the states that are stable or nearly so from a larger supercell of 192 atoms", "program": "VASP 6.6.1 for the supercells and the alignment of the band edges, and our DFT code for the host's permittivities, gap in HSE06 and competing phases, with our own scripts for the search, the relaxations and the size correction", "known_error": "As it's run here, against 33 measured levels of 4d and 5d metals on a site (21 in Si or Ge), this method was 0.18 eV off on average, or 14% of the gap (35% at worst), and mostly too high, where guessing mid-gap is 26% off. Any that it didn't find in the gap (5) count as at its edge. That passed our mark. The tests of the method as it's run here weren't blind: the calculation, and our rules for which values count, were refined after results on those cases had been seen, though nothing was fitted to them. Formation energies were checked only for 8 interstitial 3d metals in Si, and were 0.43 eV (16%) from measured ones on average, and mostly too low.", "formation_energies": "They are VASP's, all raised by 0.03 eV, which is our DFT code's difference from it on single points at a charge of +2, each with its own elements. That is because VASP's PAW files here are lighter."}, "values": {"host_band_gap_in_HSE06_eV": 3.38, "stable_charges": [2, 1, 0, -1], "transition_levels": [{"charges": "+2/+1", "above_valence_band_eV": 2.25, "below_conduction_band_eV": 1.12}, {"charges": "+1/0", "above_valence_band_eV": 2.51, "below_conduction_band_eV": 0.87}, {"charges": "0/-1", "above_valence_band_eV": 2.65, "below_conduction_band_eV": 0.73}], "formation_energy_with_fermi_level_at_valence_band_top_eV": {"+2": -4.31, "+1": -2.06, "0": 0.46, "-1": 3.11}, "formation_energy_with_fermi_level_in_mid_gap_eV": -0.93, "growth_for_these_energies": {"favours_the_defect": "most", "chemical_potentials_from_elements_at_0_K_eV": {"Mo": 0.0, "Ti": -3.62}, "in_equilibrium_with": ["solid MoO₂ from the Materials Project"]}, "unpaired_electrons": {"+2": 0, "+1": 1, "0": 2, "-1": 3}, "capture_of_a_carrier": {"charge_before": 1, "captures": "hole", "zero_phonon_line_eV": 2.25, "relaxation_energy_eV": 0.96, "mean_phonon_energy_meV": 76, "huang_rhys_factor": 12.7, "classical_barrier_to_nonradiative_capture_eV": 0.43, "emission_peak_if_radiative_eV": 1.29, "emission_width_at_300_K_eV": 0.67}}, "bader_charges": {"method": "Bader's partition of r²SCAN's density in our DFT code, on VASP's structures and spins, in units of e. They are usually much smaller than formal charges.", "by_the_cell's_charge": {"+2": {"guest": 2.94, "atom_that_it_replaces": 2.38, "nearest_neighbours": [{"element": "O", "count": 6, "mean_charge": -1.13, "in_the_perfect_crystal": -1.19}]}, "+1": {"guest": 2.67, "atom_that_it_replaces": 2.38, "nearest_neighbours": [{"element": "O", "count": 6, "mean_charge": -1.16, "in_the_perfect_crystal": -1.19}]}, "0": {"guest": 2.42, "atom_that_it_replaces": 2.38, "nearest_neighbours": [{"element": "O", "count": 6, "mean_charge": -1.18, "in_the_perfect_crystal": -1.19}]}, "−1": {"guest": 2.21, "atom_that_it_replaces": 2.38, "nearest_neighbours": [{"element": "O", "count": 6, "mean_charge": -1.19, "in_the_perfect_crystal": -1.19}]}}}, "second_code": {"method": "Our DFT code repeated the stable states in r²SCAN as single points on VASP's structures and spins, with its own PAW files and its own energies of the elements. It then searched each for a lower electronic state, with the spin free and the atoms held. The structures, the band edges, any change in a larger supercell and any hydrogen-like estimate are taken from the first calculation, so those aren't checked.", "levels_above_valence_band": {"(+2/+1)": {"VASP_eV": 2.25, "dft_eV": 2.27, "difference_as_percent_of_the_gap": 0.4}, "(+1/0)": {"VASP_eV": 2.51, "dft_eV": 2.51, "difference_as_percent_of_the_gap": -0.2}, "(0/−1)": {"VASP_eV": 2.65, "dft_eV": 2.64, "difference_as_percent_of_the_gap": -0.3}}, "formation_energy_from_the_elements_in_mid_gap": {"VASP_eV": 2.66, "dft_eV": 2.69, "difference_as_percent": 1.1}, "search_by_charge": {"+2": "It found no state more than 0.05 eV lower.", "+1": "It found no state more than 0.05 eV lower.", "0": "It found no state more than 0.05 eV lower.", "−1": "It found no state more than 0.05 eV lower."}}, "g0w0": {"method": "Our DFT code ran G₀W₀ from r²SCAN, without spin–orbit coupling, on the host's own cell, with a k-mesh of 5×3×3, and on the defect's closed shells, with the supercell's 78 sites and one k-point. A closed shell's quasiparticle gives the level with the atoms held, and our own code corrects that for the cell's size, taking its charge as a point. VASP's energy of the relaxation that follows is added where an electron leaves, and subtracted where one arrives. A level that takes several electrons at once is the mean of its steps. These levels weren't converged in the cell's size or checked against measurements, and a d or f level can depend strongly on the functional from which G₀W₀ starts.", "host's_gap_eV": 3.14, "levels": {"(+2/+1)": {"r²SCAN's_level_as_percent_of_HSE06's_gap": 67, "G₀W₀'s_level_above_its_valence_band_eV": 2.15, "as_percent_of_its_gap": 68, "steps": [{"from_charge": 2, "to_charge": 1, "G₀W₀'s_level_with_the_atoms_held_eV": 2.87, "r²SCAN's_relaxation_energy_eV": 0.62, "change_in_a_larger_supercell_eV": -0.11}]}}}}, "HSE06": {"method": {"name": "HSE06 supercell at one k-point, with the atoms relaxed from where r²SCAN left them after a search in PBEsol, and corrected for its size, with r²SCAN's changes of energy in a larger supercell of 192 atoms", "program": "Our DFT code, after the semilocal runs in VASP 6.6.1, with our own scripts for the search, the relaxations and the size correction", "known_error": "As it's run here, against 33 measured levels of 4d and 5d metals on a site (21 in Si or Ge), this method was 0.12 eV off on average, or 10% of the gap (32% at worst), and mostly too high, where guessing mid-gap is 26% off. Any that it didn't find in the gap (6) count as at its edge. That passed our mark. The tests of the method as it's run here weren't blind: the calculation, and our rules for which values count, were refined after results on those cases had been seen, though nothing was fitted to them."}, "values": {"host_band_gap_eV": 3.42, "stable_charges": [2, 1, 0, -1], "transition_levels": [{"charges": "+2/+1", "above_valence_band_eV": 2.17, "below_conduction_band_eV": 1.25}, {"charges": "+1/0", "above_valence_band_eV": 2.53, "below_conduction_band_eV": 0.89}, {"charges": "0/-1", "above_valence_band_eV": 2.78, "below_conduction_band_eV": 0.64}], "capture_of_a_carrier": {"charge_before": 1, "captures": "hole", "zero_phonon_line_eV": 2.17, "relaxation_energy_eV": 1.07, "mean_phonon_energy_meV": 77, "huang_rhys_factor": 13.9, "classical_barrier_to_nonradiative_capture_eV": 0.28, "emission_peak_if_radiative_eV": 1.1, "emission_width_at_300_K_eV": 0.71}}, "second_code": {"method": "For a random sample, VASP repeated this study in HSE06 with its own PAW files, from the same structures of r²SCAN's, which it relaxed. It shares the host's gap, the step from the supercell's k-point to the valence-band top, the permittivity and r²SCAN's changes in a larger supercell. It tried only the spins that r²SCAN had, and made no search for a lower state.", "levels_above_valence_band": {"(+2/+1)": {"dft_eV": 2.17, "VASP_eV": 2.16, "difference_as_percent_of_the_gap": -0.4}, "(+1/0)": {"dft_eV": 2.53, "VASP_eV": 2.52, "difference_as_percent_of_the_gap": -0.3}, "(0/−1)": {"dft_eV": 2.78, "VASP_eV": 2.77, "difference_as_percent_of_the_gap": -0.4}}, "formation_energy_from_the_elements_in_mid_gap": {"dft_eV": 2.85, "VASP_eV": 2.74, "difference_as_percent": -3.7}}}, "DD-RSH-CAM": {"method": {"name": "DD-RSH-CAM supercell at one k-point, with the atoms relaxed from where r²SCAN left them after a search in PBEsol, and corrected for its size, with r²SCAN's changes of energy in a larger supercell of 192 atoms", "program": "Our DFT code, after the semilocal runs in VASP 6.6.1, with our own scripts for the search, the relaxations and the size correction", "known_error": "As it's run here, against 31 measured levels of 4d and 5d metals on a site (21 in Si or Ge), this method was 0.17 eV off on average, or 13% of the gap (32% at worst), and mostly too high, where guessing mid-gap is 25% off. Any that it didn't find in the gap (6) count as at its edge. That passed our mark. It gave no value for 2 more. The tests of the method as it's run here weren't blind: the calculation, and our rules for which values count, were refined after results on those cases had been seen, though nothing was fitted to them."}, "values": {"host_band_gap_eV": 4.12, "stable_charges": [2, 1, 0, -1], "transition_levels": [{"charges": "+2/+1", "above_valence_band_eV": 2.32, "below_conduction_band_eV": 1.8}, {"charges": "+1/0", "above_valence_band_eV": 2.7, "below_conduction_band_eV": 1.42}, {"charges": "0/-1", "above_valence_band_eV": 3.0, "below_conduction_band_eV": 1.12}], "capture_of_a_carrier": {"charge_before": 1, "captures": "hole", "zero_phonon_line_eV": 2.32, "relaxation_energy_eV": 1.15, "mean_phonon_energy_meV": 79, "huang_rhys_factor": 14.7, "classical_barrier_to_nonradiative_capture_eV": 0.29, "emission_peak_if_radiative_eV": 1.17, "emission_width_at_300_K_eV": 0.74}}, "second_code": {"method": "For a random sample, VASP repeated this study in DD-RSH-CAM with its own PAW files, from the same structures of r²SCAN's, which it relaxed. It shares the host's gap, the step from the supercell's k-point to the valence-band top, the permittivity and r²SCAN's changes in a larger supercell. It tried only the spins that r²SCAN had, and made no search for a lower state.", "levels_above_valence_band": {"(+2/+1)": {"dft_eV": 2.32, "VASP_eV": 2.28, "difference_as_percent_of_the_gap": -1.0}, "(+1/0)": {"dft_eV": 2.69, "VASP_eV": 2.65, "difference_as_percent_of_the_gap": -1.1}, "(0/−1)": {"dft_eV": 3.0, "VASP_eV": 2.95, "difference_as_percent_of_the_gap": -1.2}}}}}, "agreement": "The functionals r²SCAN, HSE06 and DD-RSH-CAM agree that this defect can turn positive (a donor level) or negative (an acceptor level), and that it is stable at a charge of +2, +1, 0 and −1. A level counts here however deep it is, and needn't dope the crystal. Of the levels that can be compared, (+2/+1) differs most: r²SCAN, HSE06 and DD-RSH-CAM put it 67%, 63% and 56% of the way up their gaps, and differ by 11% of the gap. These results aren't independent: the hybrids start from r²SCAN's structures and spins, or from each other's, and try no other charge, and r²SCAN takes HSE06's band edges.", "formation_energy_from_the_elements_in_mid_gap": {"about": "The guest comes from its element at 0 K, and any atom that it replaces returns to its own, so no compound limits their chemical potentials. The Fermi level is in the middle of HSE06's gap, and each method has its own lowest charge there. The elements have r²SCAN's structures and magnetic orders in each method, but for weak moments and moves worth under 0.05 eV, and any change that r²SCAN found in a larger supercell is added in each. Unless it's noted otherwise, the r²SCAN and rev-vdW-DF2 values are VASP's, shifted by our DFT code's difference from it on single points in r²SCAN. The HSE06 value comes from the same code and supercells as its levels, with no dispersion forces. The rev-vdW-DF2 value comes from single points in VASP on r²SCAN's structures and spins, at each charge within 0.5 eV of the lowest in r²SCAN. HSE06's and rev-vdW-DF2's formation energies haven't been checked against measurements. HSE06's value rests on elemental Mo and Ti, and a hybrid is poorly suited to a metal with partly filled d bands.", "r²SCAN": {"program": "VASP, shifted towards our DFT code", "charge": 2, "energy_eV": 2.69}, "HSE06": {"program": "our DFT code", "charge": 2, "energy_eV": 2.85, "by_charge_with_fermi_level_at_valence_band_top_eV": {"+2": -0.57, "+1": 1.6, "0": 4.13, "−1": 6.91}}, "rev-vdW-DF2": {"program": "VASP, shifted towards our DFT code", "charge": 2, "energy_eV": 2.54}, "agreement": {"on_the_sign": "they agree", "spread_eV": 0.31, "spread_as_percent_of_the_mean_size": 12}}, "explaining_quantities": {"about": "These are for the first supercell, and the charges that came out stable, except those whose energy is only an estimate. Each functional relaxes from the last one's structure, and stops once it's predicted to gain under 8 meV more (16 in r²SCAN, after its first step), so distances may be a few hundredths of an Å off its own minimum, or still the last one's. One k-point can split bonds that should be equal, by as much as 6% for a soft centre in a narrow gap, and so a splitting of that size doesn't show a real distortion. A guest's move off its site may be false too. Orbitals are Kohn–Sham ones at the supercell's one k-point, which misses the band edges, and count from that functional's own valence-band top with no correction for the cell's charge, so they aren't transition levels. The nearest atoms needn't all be bonded.", "host_band_edges_on_r²SCAN's_structure_with_the_mean_potentials_aligned": {"r²SCAN": {"valence_band_top_eV": 0.0, "conduction_band_bottom_eV": 2.19}, "HSE06": {"valence_band_top_eV": -0.63, "conduction_band_bottom_eV": 2.75}}, "r²SCAN": {"moments_and_shares": "within VASP's atomic spheres", "nearest_atoms_of_the_replaced_atom_Å": {"O": [1.95, 1.95, 1.95, 1.95, 1.98, 1.98]}, "by_charge": {"+2": {"no_atom_moved_in_this_functional": true, "nearest_atoms_Å": {"O": [1.88, 1.89, 1.9, 1.91, 1.93, 1.97]}, "guest_off_its_site_Å": 0.02, "largest_move_of_a_host_atom_Å": 0.1, "the_cell's_moment_μB": 0, "highest_filled_orbital": {"eV": -0.13, "percent_on_the_guest": 0}, "lowest_empty_orbital": {"eV": 2.1, "percent_on_the_guest": 44}}, "+1": {"nearest_atoms_Å": {"O": [1.89, 1.94, 1.98, 1.98, 1.99, 1.99]}, "guest_off_its_site_Å": 0.02, "largest_move_of_a_host_atom_Å": 0.08, "the_cell's_moment_μB": 1, "moment_on_the_guest_μB": 0.81, "highest_filled_orbital": {"eV": 1.28, "percent_on_the_guest": 65}, "lowest_empty_orbital": {"eV": 2.1, "percent_on_the_guest": 47}}, "0": {"nearest_atoms_Å": {"O": [1.98, 1.99, 1.99, 1.98, 2.04, 2.04]}, "guest_off_its_site_Å": 0.0, "largest_move_of_a_host_atom_Å": 0.1, "the_cell's_moment_μB": 2, "moment_on_the_guest_μB": 1.46, "highest_filled_orbital": {"eV": 1.63, "percent_on_the_guest": 60}, "lowest_empty_orbital": {"eV": 2.15, "percent_on_the_guest": 44}}, "-1": {"nearest_atoms_Å": {"O": [2.02, 2.02, 2.03, 2.03, 2.04, 2.04]}, "guest_off_its_site_Å": 0.0, "largest_move_of_a_host_atom_Å": 0.09, "the_cell's_moment_μB": 3, "moment_on_the_guest_μB": 1.97, "highest_filled_orbital": {"eV": 1.88, "percent_on_the_guest": 54}, "lowest_empty_orbital": {"eV": 2.4, "percent_on_the_guest": 1}}}}, "HSE06": {"moments_and_shares": "Hirshfeld's and Voronoi's, in our DFT code", "nearest_atoms_of_the_replaced_atom_Å": {"O": [1.94, 1.94, 1.94, 1.94, 1.99, 1.99]}, "by_charge": {"+2": {"nearest_atoms_Å": {"O": [1.87, 1.87, 1.89, 1.89, 1.93, 1.97]}, "guest_off_its_site_Å": 0.02, "largest_move_of_a_host_atom_Å": 0.11, "the_cell's_moment_μB": 0, "highest_filled_orbital": {"eV": -0.12, "percent_on_the_guest": 0}, "lowest_empty_orbital": {"eV": 3.25, "percent_on_the_guest": 37}}, "+1": {"nearest_atoms_Å": {"O": [1.88, 1.94, 1.98, 1.98, 1.98, 1.98]}, "guest_off_its_site_Å": 0.02, "largest_move_of_a_host_atom_Å": 0.09, "the_cell's_moment_μB": 1, "moment_on_the_guest_μB": 0.78, "highest_filled_orbital": {"eV": 1.17, "percent_on_the_guest": 57}, "lowest_empty_orbital": {"eV": 3.32, "percent_on_the_guest": 36}}, "0": {"nearest_atoms_Å": {"O": [1.98, 1.98, 2.0, 2.0, 2.06, 2.06]}, "guest_off_its_site_Å": 0.0, "largest_move_of_a_host_atom_Å": 0.12, "the_cell's_moment_μB": 2, "moment_on_the_guest_μB": 1.51, "highest_filled_orbital": {"eV": 1.66, "percent_on_the_guest": 55}, "lowest_empty_orbital": {"eV": 3.42, "percent_on_the_guest": 31}}, "-1": {"nearest_atoms_Å": {"O": [2.05, 2.05, 2.06, 2.06, 2.06, 2.06]}, "guest_off_its_site_Å": 0.0, "largest_move_of_a_host_atom_Å": 0.12, "the_cell's_moment_μB": 3, "moment_on_the_guest_μB": 2.16, "highest_filled_orbital": {"eV": 2.11, "percent_on_the_guest": 56}, "lowest_empty_orbital": {"eV": 3.58, "percent_on_the_guest": 0}}}}, "DD-RSH-CAM": {"moments_and_shares": "Hirshfeld's and Voronoi's, in our DFT code", "nearest_atoms_of_the_replaced_atom_Å": {"O": [1.94, 1.94, 1.94, 1.94, 1.99, 1.99]}, "by_charge": {"+2": {"nearest_atoms_Å": {"O": [1.86, 1.86, 1.88, 1.88, 1.92, 1.97]}, "guest_off_its_site_Å": 0.02, "largest_move_of_a_host_atom_Å": 0.12, "the_cell's_moment_μB": 0, "highest_filled_orbital": {"eV": -0.13, "percent_on_the_guest": 0}, "lowest_empty_orbital": {"eV": 3.75, "percent_on_the_guest": 43}}, "+1": {"nearest_atoms_Å": {"O": [1.88, 1.94, 1.97, 1.97, 1.98, 1.98]}, "guest_off_its_site_Å": 0.02, "largest_move_of_a_host_atom_Å": 0.09, "the_cell's_moment_μB": 1, "moment_on_the_guest_μB": 0.81, "highest_filled_orbital": {"eV": 1.0, "percent_on_the_guest": 58}, "lowest_empty_orbital": {"eV": 3.83, "percent_on_the_guest": 43}}, "0": {"nearest_atoms_Å": {"O": [1.98, 1.98, 2.0, 2.0, 2.06, 2.06]}, "guest_off_its_site_Å": 0.0, "largest_move_of_a_host_atom_Å": 0.12, "the_cell's_moment_μB": 2, "moment_on_the_guest_μB": 1.57, "highest_filled_orbital": {"eV": 1.52, "percent_on_the_guest": 56}, "lowest_empty_orbital": {"eV": 3.97, "percent_on_the_guest": 41}}, "-1": {"nearest_atoms_Å": {"O": [2.07, 2.07, 2.07, 2.07, 2.07, 2.07]}, "guest_off_its_site_Å": 0.0, "largest_move_of_a_host_atom_Å": 0.13, "the_cell's_moment_μB": 3, "moment_on_the_guest_μB": 2.3, "highest_filled_orbital": {"eV": 1.97, "percent_on_the_guest": 60}, "lowest_empty_orbital": {"eV": 4.26, "percent_on_the_guest": 0}}}}}, "structure": {"host": {"relaxed_in": "r²SCAN", "relaxed_by": "our DFT code", "cell": {"a": 4.596, "c": 2.953}, "sites": [["Ti", "2a", 0, 0, 0], ["O", "4f", 0.3046, 0.3046, 0]], "starting_structure": "a measured one from the Crystallography Open Database"}, "defect_in_r²SCAN": {"supercell_vectors_Å": [[9.193, 0.0, -2.953], [0.0, 4.596, -8.859], [4.596, 9.193, 0.0]], "the_16_nearest_atoms_from_the_guest_by_charge_Å": {"+2": [["O", -0.9, 0.88, 1.41], ["O", -0.9, 0.87, -1.41], ["O", 0.89, -0.91, 1.41], ["O", 0.89, -0.92, -1.41], ["O", 1.37, 1.36, 0.0], ["O", -1.38, -1.4, 0.0], ["Ti", 0.01, -0.03, -3.03], ["Ti", 0.01, -0.03, 3.03], ["O", -1.4, 3.18, 0.0], ["O", -3.21, 1.39, 0.0], ["O", 3.21, -1.43, 0.0], ["O", 1.4, -3.22, 0.0], ["O", 1.39, 1.37, 2.94], ["O", 1.39, 1.37, -2.94], ["O", -1.39, -1.41, 2.94], ["O", -1.39, -1.41, -2.94]], "+1": [["O", 1.34, 1.33, 0.01], ["O", -1.37, -1.37, 0.01], ["O", -0.93, 0.89, -1.51], ["O", 0.9, -0.93, -1.51], ["O", 0.89, -0.93, 1.51], ["O", -0.93, 0.89, 1.52], ["Ti", -0.01, -0.02, -2.98], ["Ti", 0.0, -0.01, 2.98], ["O", -1.42, 3.18, 0.0], ["O", 3.19, -1.42, 0.0], ["O", 1.39, -3.21, 0.0], ["O", -3.22, 1.39, 0.01], ["O", 1.39, 1.38, -2.95], ["O", 1.39, 1.38, 2.95], ["O", -1.41, -1.41, -2.95], ["O", -1.41, -1.41, 2.96]], "0": [["O", 1.4, 1.4, 0.0], ["O", -1.41, -1.4, 0.0], ["O", 0.92, -0.91, -1.51], ["O", -0.92, 0.91, 1.51], ["O", 0.94, -0.95, 1.55], ["O", -0.94, 0.95, -1.55], ["Ti", 0.02, -0.01, 2.94], ["Ti", -0.02, 0.01, -2.94], ["O", -1.41, 3.2, 0.0], ["O", 1.4, -3.2, 0.0], ["O", -3.2, 1.4, 0.0], ["O", 3.2, -1.4, 0.0], ["O", 1.41, 1.39, -2.95], ["O", -1.41, -1.39, 2.95], ["O", 1.4, 1.4, 2.95], ["O", -1.4, -1.4, -2.95]], "-1": [["O", 1.43, 1.43, 0.0], ["O", -1.43, -1.43, 0.0], ["O", 0.94, -0.94, 1.54], ["O", -0.94, 0.94, -1.54], ["O", 0.94, -0.94, -1.54], ["O", -0.94, 0.94, 1.54], ["Ti", 0.0, 0.0, 2.93], ["Ti", 0.0, 0.0, -2.93], ["O", 1.4, -3.2, 0.0], ["O", -1.4, 3.2, 0.0], ["O", -3.2, 1.4, 0.0], ["O", 3.2, -1.4, 0.0], ["O", -1.4, -1.4, 2.94], ["O", 1.4, 1.4, -2.94], ["O", -1.4, -1.4, -2.95], ["O", 1.4, 1.4, 2.95]]}}}, "notes": {"on all the methods": ["Charges from +2 to −2 were calculated, in a supercell of 78 atoms whose images lie 9.7 Å apart. There, at one mean-value k-point, away from Γ, VASP relaxed 38 defect structures with PBEsol, and then, with r²SCAN, the best at each charge that the defect held. A relaxation stops, often at its first step in the second functional, once it is predicted to gain under 4 meV more in the first or 8 meV in the second (16 after its first step), and that gain is counted. One that runs out of steps may have up to 50 meV left. The size correction (after Kumagai and Oba) uses a static permittivity of over 200. Of the structures in PBEsol, 16 began from random distortions, at charges of +2, +1, 0 and −1. Where PBEsol left other forms near the best there, the lowest few were relaxed in r²SCAN too. That stage found no clearly lower state that is counted.", "Only the nearest neighbours are listed, so longer bonds may be left out.", "Every value leaves out spin–orbit coupling, which in r²SCAN hardly changes the host's gap.", "The host was relaxed with its symmetry kept. On a coarser k-mesh that both codes took, VASP's gap with the supercell's PAW files differs from our DFT code's in HSE06 by −0.077 eV (−2.3%), and in DD-RSH-CAM by −0.083 eV (−2.1%). The conduction-band bottom is set by our DFT code's gap, so depths below it from VASP's cells would change by as much against VASP's own.", "DD-RSH-CAM's share of exact exchange comes from the electronic permittivity in r²SCAN, and wasn't made self-consistent. Fitted to the screening in the random-phase approximation on r²SCAN's bands, its inverse range is 1.44 Å⁻¹.", "The search can still miss a lower structure. In 91 settled defects of a random sample, twelve further random starting structures at each charge that they held lowered the least energy at some Fermi level by over 0.1 eV in 11, in r²SCAN's first supercell. The median of those falls was 0.4 eV (17% of the gap), and the largest 1.9 eV. Counting unstable charges too, 27 of 424 states fell by over 0.1 eV. This record's values include no such further random structures.", "To scale any error here, 0.1 eV is 3% of this crystal's gap in HSE06. The tests and other runs of ours that the methods' notes cite mostly used earlier builds of the programs."], "on r²SCAN": ["Aligned by the mean electrostatic potential, HSE06's valence-band top lies 0.63 eV below r²SCAN's, and its conduction-band bottom 0.56 eV above r²SCAN's, whose gap is 2.19 eV with the supercell's settings. Unless it is said below, a deep level stays put while those edges move, so its depth changes by that edge's shift.", "With r²SCAN, VASP also relaxed the states that are stable or nearly so in a larger supercell, of 192 atoms whose images lie 13.0 Å apart, and corrected them likewise. That changed their energies by +0.13 eV at +2, +0.02 eV at +1, −0.01 eV at 0 and 0.00 eV at −1. The results include those changes, while the structures and the relaxation that follows a capture are the first cell's. Any other charge takes the change of the nearest one that was repeated. Counting from the valence-band top, the first cell alone gave (+2/+1) at 2.36 eV; (+1/0) at 2.54 eV; (0/−1) at 2.64 eV. A still larger cell might move (+2/+1) and the formation energy by up to as much again, either way.", "At a charge of +2, it has 6 O at 1.88 to 1.97 Å, where Ti had 6 O at 1.95 to 1.98 Å. At a charge of +1, with one unpaired electron and 75% of the atoms' spin on one Mo, it has 6 O at 1.89 to 1.99 Å, where Ti had 6 O at 1.95 to 1.98 Å. At a charge of 0, with two unpaired electrons and 74% of the atoms' spin on one Mo, it has 6 O at 1.98 to 2.04 Å, where Ti had 6 O at 1.95 to 1.98 Å. At a charge of −1, with three unpaired electrons and 66% of the atoms' spin on one Mo, it has 6 O at 2.03 Å, where Ti had 6 O at 1.95 to 1.98 Å.", "At a charge of +1 the defect can capture a hole from the valence-band top, which frees 2.25 eV. The atoms then move, by 1.4 amu^½ Å in mass-weighted distance, and give 0.96 eV to phonons, so the emission peaks at 1.29 eV. Of that relaxation, 0.33 eV is the correction for the cell's size, mostly for the ions' polarisation beyond it. The motion and its forces are only those within the cell. By the forces that set off that motion, the phonons' mean energy is 76 meV, and so the Huang–Rhys factor is 13. That makes the band 0.64 eV wide at half its height in the cold, and 0.67 eV at 300 K. The two states' parabolas cross 0.43 eV up, which is the classical barrier to capture without light. Any error in HSE06's gap passes into these energies. Stiff modes rule the phonons' mean energy, so the Huang–Rhys factor is a lower bound. This isn't the light of a transition within Mo's own d or f shells, which wasn't calculated. In our tests of an earlier version of this method in GaN, emission peaks were 0.15 to 0.9 eV too low, or 4 to 26% of its gap.", "Where Mo has a partly filled d or f shell, its levels are less sure, since r²SCAN misplaces such a shell.", "O₂ is taken as no richer than at 1000 K and 1 bar, and all else is at 0 K. With the Fermi level less than 2.16 eV above the valence-band top, or less than 0.27 eV below the conduction-band bottom, its energy is below zero, so it would form until it had pushed the Fermi level back.", "The charge 0 is stable by only 0.07 eV, which is within this method's error, so it may not be stable at all. In such a compound of Ti, HSE06's gap may be too wide as well as too narrow, and the levels' depths err with it. The edges' error also passes into the formation energies of charged states, and of those with a shallow or localised carrier.", "The chemical potentials rest on energies at 0 K in r²SCAN, by our DFT code, of the elements, the host and any competing phases, each relaxed within its symmetry and searched for lower magnetic states in small cells. Those phases were picked from lists of known and predicted crystals by earlier calculations and learned potentials' estimates, so one may have been missed. Unmeasured cells that seem to be only the host with a little of the guest weren't counted.", "The formation energy depends only on the difference between the two chemical potentials, and other pairs may give the same."], "on HSE06": ["Our DFT code then relaxed the perfect cell and four of the defect's structures in HSE06, on the same lattice. The perfect cell's atoms moved by up to 0.02 Å, which gained 0.06 eV, and the defect's structures were given the same moves beforehand. The valence-band top and the gap of 3.42 eV are HSE06's by our DFT code for the crystal's own cell, whose atoms were relaxed likewise, but on a k-mesh and with its symmetry kept. That widened the gap by 0.04 eV.", "At each structure's end our DFT code searched for a lower electronic state, with the net spin free. The atoms were held in that search, so it can miss a state that is lower only once they have moved. For the states that count it found none more than 0.03 eV lower.", "With r²SCAN, VASP also relaxed the states that are stable or nearly so in a larger supercell, of 192 atoms whose images lie 13.0 Å apart, and corrected them likewise. That changed their energies by +0.13 eV at +2, +0.02 eV at +1, −0.01 eV at 0 and 0.00 eV at −1. HSE06 wasn't run in that cell, and its energies at those charges are given the same changes. A still larger cell might move a level by up to as much again, either way. Any other charge takes the change of the nearest one that was repeated.", "As the Fermi level rises through the gap, the defect's charge goes from +2 to +1, then 0, then −1. (+2/+1) lies 2.17 eV above the valence-band top and 1.25 eV below the conduction-band bottom. (+1/0) lies 2.53 eV above the valence-band top and 0.89 eV below the conduction-band bottom. (0/−1) lies 2.78 eV above the valence-band top and 0.64 eV below the conduction-band bottom.", "Counting from the valence-band top, the study from r²SCAN's energies, in HSE06's gap of 3.38 eV on r²SCAN's structure, has (+2/+1) at 2.25 eV; (+1/0) at 2.51 eV; (0/−1) at 2.65 eV.", "At a charge of +2, it has 6 O at 1.87 to 1.97 Å, where Ti had 6 O at 1.94 to 1.99 Å. At a charge of +1, with one unpaired electron and 74% of the atoms' spin on one Mo, it has 6 O at 1.88 to 1.98 Å, where Ti had 6 O at 1.94 to 1.99 Å. At a charge of 0, with two unpaired electrons and 75% of the atoms' spin on one Mo, it has 6 O at 1.98 to 2.06 Å, where Ti had 6 O at 1.94 to 1.99 Å. At a charge of −1, with three unpaired electrons and 72% of the atoms' spin on one Mo, it has 6 O at 2.05 Å, where Ti had 6 O at 1.94 to 1.99 Å.", "The defect's own relaxation in HSE06 gained 0.03 eV at +2, 0.02 eV at +1, 0.02 eV at 0 and 0.10 eV at −1.", "At a charge of +1 the defect can capture a hole from the valence-band top, which frees 2.17 eV. The atoms then move, by 1.6 amu^½ Å in mass-weighted distance, and give 1.07 eV to phonons, so the emission peaks at 1.10 eV. Of that relaxation, 0.35 eV is the correction for the cell's size, mostly for the ions' polarisation beyond it. The motion and its forces are only those within the cell. By the forces that set off that motion, the phonons' mean energy is 77 meV, and so the Huang–Rhys factor is 14. That makes the band 0.68 eV wide at half its height in the cold, and 0.71 eV at 300 K. The two states' parabolas cross 0.28 eV up, which is the classical barrier to capture without light. Any error in HSE06's gap passes into these energies. Stiff modes rule the phonons' mean energy, so the Huang–Rhys factor is a lower bound. This isn't the light of a transition within Mo's own d or f shells, which wasn't calculated. This hybrid's light, as it's calculated here, wasn't checked against measurement.", "Where Mo has a partly filled d or f shell, its levels are less sure, since its starting structures and spins come from semilocal functionals, and a hybrid too can misplace such a shell.", "In such a compound of Ti, HSE06's gap may be too wide as well as too narrow, and the levels' depths err with it."], "on DD-RSH-CAM": ["Our DFT code then relaxed the perfect cell and four of the defect's structures in DD-RSH-CAM, on the same lattice. The perfect cell's atoms moved by up to 0.02 Å, which gained 0.12 eV, and the defect's structures were given the same moves beforehand. The valence-band top and the gap of 4.12 eV are DD-RSH-CAM's by our DFT code for the crystal's own cell, whose atoms were relaxed likewise, but on a k-mesh and with its symmetry kept. That widened the gap by 0.07 eV. DD-RSH-CAM's share of exact exchange falls from 100% at short range to 14% at long range, which is the inverse of the crystal's electronic permittivity, and is half way between at 0.3 Å. Where a band edge is made of d levels whose shell isn't full, DD-RSH-CAM's gap can be far too wide: by 1 to 3 eV in the monoxides from MnO to NiO (Liu et al., 2020, J. Phys.: Condens. Matter 32, 015502). In our tests it is 0.7 eV too wide in TiO₂, whose shell is empty, and in LiCoO₂, whose cobalt has no moment, it is 6.5 eV where HSE06 gives 4.2.", "At each structure's end our DFT code searched for a lower electronic state, with the net spin free. The atoms were held in that search, so it can miss a state that is lower only once they have moved. For the states that count it found none more than 0.03 eV lower.", "With r²SCAN, VASP also relaxed the states that are stable or nearly so in a larger supercell, of 192 atoms whose images lie 13.0 Å apart, and corrected them likewise. That changed their energies by +0.13 eV at +2, +0.02 eV at +1, −0.01 eV at 0 and 0.00 eV at −1. DD-RSH-CAM wasn't run in that cell, and its energies at those charges are given the same changes. A still larger cell might move a level by up to as much again, either way. Any other charge takes the change of the nearest one that was repeated.", "As the Fermi level rises through the gap, the defect's charge goes from +2 to +1, then 0, then −1. (+2/+1) lies 2.32 eV above the valence-band top and 1.80 eV below the conduction-band bottom. (+1/0) lies 2.70 eV above the valence-band top and 1.42 eV below the conduction-band bottom. (0/−1) lies 3.00 eV above the valence-band top and 1.12 eV below the conduction-band bottom.", "Counting from the valence-band top, the study from r²SCAN's energies, in HSE06's gap of 3.4 eV, has (+2/+1) at 2.25 eV; (+1/0) at 2.51 eV; (0/−1) at 2.65 eV. That puts (+2/+1) 1.12 eV, (+1/0) 0.87 eV and (0/−1) 0.73 eV below HSE06's conduction-band bottom.", "At a charge of +2, it has 6 O at 1.86 to 1.97 Å, where Ti had 6 O at 1.94 to 2.00 Å. At a charge of +1, with one unpaired electron and 76% of the atoms' spin on one Mo, it has 6 O at 1.88 to 1.98 Å, where Ti had 6 O at 1.94 to 2.00 Å. At a charge of 0, with two unpaired electrons and 78% of the atoms' spin on one Mo, it has 6 O at 1.98 to 2.06 Å, where Ti had 6 O at 1.94 to 2.00 Å. At a charge of −1, with three unpaired electrons and 77% of the atoms' spin on one Mo, it has 6 O at 2.07 Å, where Ti had 6 O at 1.94 to 2.00 Å.", "The defect's own relaxation in DD-RSH-CAM gained 0.05 eV at +2, 0.03 eV at +1, 0.03 eV at 0 and 0.17 eV at −1.", "At a charge of +1 the defect can capture a hole from the valence-band top, which frees 2.32 eV. The atoms then move, by 1.7 amu^½ Å in mass-weighted distance, and give 1.15 eV to phonons, so the emission peaks at 1.17 eV. Of that relaxation, 0.36 eV is the correction for the cell's size, mostly for the ions' polarisation beyond it. The motion and its forces are only those within the cell. By the forces that set off that motion, the phonons' mean energy is 79 meV, and so the Huang–Rhys factor is 15. That makes the band 0.71 eV wide at half its height in the cold, and 0.74 eV at 300 K. The two states' parabolas cross 0.29 eV up, which is the classical barrier to capture without light. Any error in DD-RSH-CAM's gap passes into these energies. Stiff modes rule the phonons' mean energy, so the Huang–Rhys factor is a lower bound. This isn't the light of a transition within Mo's own d or f shells, which wasn't calculated. This hybrid's light, as it's calculated here, wasn't checked against measurement.", "Where Mo has a partly filled d or f shell, its levels are less sure, since its starting structures and spins come from semilocal functionals, and a hybrid too can misplace such a shell."]}, "run_times": ["HSE06 single point, with a search for lower states, in our DFT code (78 atoms): 280 s on 8 vCPUs (AMD EPYC).", "HSE06 relaxation, with a search for lower states, in our DFT code (78 atoms): 139 s on 8 vCPUs (AMD EPYC).", "HSE06 band edges of the host in our DFT code (6 atoms): 11 s on 16 vCPUs (AMD EPYC).", "HSE06 relaxation of the host's own cell in our DFT code (6 atoms): 34 s on 8 vCPUs (Intel Xeon).", "HSE06 band edges of the host in our DFT code (6 atoms): 11 s on 8 vCPUs (AMD EPYC).", "HSE06 relaxation, with a search for lower states, in our DFT code, 4 runs (78 atoms): 16 to 29 s each on one H200.", "DD-RSH-CAM single point, with a search for lower states, in our DFT code (78 atoms): 417 s on 8 vCPUs (AMD EPYC).", "DD-RSH-CAM relaxation, with a search for lower states, in our DFT code (78 atoms): 310 s on 8 vCPUs (AMD EPYC).", "DD-RSH-CAM band edges of the host in our DFT code (6 atoms): 13 s on 16 vCPUs (AMD EPYC).", "DD-RSH-CAM relaxation of the host's own cell in our DFT code (6 atoms): 21 s on 8 vCPUs (AMD EPYC).", "DD-RSH-CAM band edges of the host in our DFT code (6 atoms): 43 s on 8 vCPUs (Intel Xeon).", "DD-RSH-CAM relaxation, with a search for lower states, in our DFT code, 4 runs (78 atoms): 29 to 46 s each on one H200.", "HSE06 single point, with a search for lower states, in our DFT code (78 atoms): 10 s on one H200.", "DD-RSH-CAM single point, with a search for lower states, in our DFT code (78 atoms): 12 s on one H200.", "HSE06 single point of a reference in our DFT code, 2 runs (1 to 2 atoms): 21 to 37 s each on 8 vCPUs (AMD EPYC).", "r²SCAN single point, with a search for lower states, in our DFT code, 5 runs (78 atoms): 48 to 107 s each on 8 vCPUs (AMD EPYC, Intel Xeon).", "r²SCAN single point of a reference in our DFT code, 2 runs (1 to 2 atoms): 4 to 6 s each on 8 vCPUs (AMD EPYC).", "G₀W₀ of the host in our DFT code (6 atoms): 21 s on 16 vCPUs (Intel Xeon).", "G₀W₀ of a doped supercell in our DFT code (78 atoms): 45 s on 16 vCPUs (AMD EPYC)."]}